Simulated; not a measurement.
{"formula": "LiRuF6", "space_group": "R-3", "property": "orbital make-up of the electronic states", "method": {"name": "r²SCAN, with Löwdin's projections of the states", "program": "our DFT code", "known_error": "In our tests on 61 crystals, our DFT code and VASP agreed within 0.05 eV on a centre and 1 point on a share nine times in ten, but another choice of orbitals often changes a share by 10 to 60% of itself, and typically moves a centre by 0.1 eV, or by 0.3 for an early metal's d and 0.7 for a metal's p."}, "notes": ["Our DFT code projects the states on free atoms' orbitals, made orthogonal by Löwdin's method, and our own script averages over energy, so counts and shares are approximate.", "A shell's centre is the mean energy of the middle 80% of its filled states, over all its element's atoms, and its marks are the means around their 10% and 90% points. Its count includes its share of the bonds, so a formally empty shell has one too.", "What a shell has below the lowest energy that is counted, as in the 2s bands of N, O and F, is left out, so its count can be short.", "Energies are from the valence-band top, and states are counted down to −12 eV. A shell may have gaps between its marks, so its centre is a mean and needn't be a level. Weight in a distant band can pull a mark far out, and the centre too.", "The shares of the highest filled and the lowest empty state are means over any states that are degenerate with them. Those within 0.3 eV can differ, since a flatter band nearby can outweigh that state.", "The rest of the states lies in shells that aren't named, such as most elements' outer s, or in no orbital, as between the atoms. Most metals' empty p shells aren't projected on, so their neighbours' counts and shares take in part of that weight.", "The remaining notes are on the crystal's structure and ground state.", "r²SCAN can choose the wrong magnetic order, or give one to a crystal that really has none."], "caution": "The crystal's structure or ground state is in some doubt; see the notes after the results.", "structure": {"cell": {"a": 5.026, "c": 13.505}, "sites": [["Li", "3a", 0, 0, 0], ["Ru", "3b", 0, 0, 0.5], ["F", "18f", 0.0141, 0.3831, 0.2467]], "relaxed_in": "r²SCAN", "starting_structure": "a calculated one from the Materials Project"}, "values": {"filled_shells": {"Ru 4d": {"electrons_per_atom": 5.2, "centre_eV": -4.27, "lower_mark_eV": -6.3, "upper_mark_eV": -0.2}, "F 2p": {"electrons_per_atom": 5.5, "centre_eV": -3.03, "lower_mark_eV": -5.5, "upper_mark_eV": -1.5}}, "shares_within_0.3_eV_of_the_valence_band_top_percent": {"F 2p": 54, "Ru 4d": 44, "the rest": 2}, "shares_within_0.3_eV_of_the_conduction_band_bottom_percent": {"Ru 4d": 67, "F 2p": 31, "the rest": 2}, "shares_of_the_highest_filled_state_percent": {"F 2p": 56, "Ru 4d": 42, "the rest": 2}, "shares_of_the_lowest_empty_state_percent": {"Ru 4d": 68, "F 2p": 29, "the rest": 3}}, "ground_state": {"method": "r²SCAN", "program": "our DFT code", "energy_above_hull_meV_per_atom": 0, "magnetic_order": "antiferromagnetic"}, "notes_on_the_results": {"notes": ["The remaining notes are on the crystal's structure and ground state.", "Without a U, the gap in r²SCAN of a compound with moments on an open d shell can be several times too narrow.", "The ground state leaves out spin–orbit coupling, which is strong on Ru, and can change or remove the moments, and with them the order and any gap."]}, "run_times": {"this_property": ["Our DFT code, r²SCAN single point with density of states (16 atoms, 100 k-points, 968-point k-mesh for the density of states, spin-polarised): 39 s on 16 vCPUs (AMD EPYC)."]}}